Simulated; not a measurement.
{"formula": "LiSrP", "space_group": "P6_3/mmc", "property": "surface energy and band edges", "of": {"face": "(1 0 -1 0)", "termination": "Li (out of LiP), with P (out of LiP) at 1.26 Å and 2 Sr at 2.52 Å beneath it as cut"}, "method": {"name": "r²SCAN on a slab, with HSE06 for the band edges that are marked so", "program": "dft", "known_error": "In our tests on ten faces, ionisation energies were on average 0.4 eV off in HSE06 and 0.8 in r²SCAN, and up to 1.1 and 1.7 too low (MgO), and seven faces' affinities 0.3 and 0.4 eV off on average, and up to 0.9 and 1.2; the surface energy is untested."}, "notes": ["The cut isn't flat, but goes round some atoms.", "The slab is bare and stoichiometric. A learned potential (PET-OMat) chose its cut and starting positions, from which r²SCAN relaxed it, with its middle held. A reconstruction may have been missed.", "The remaining notes are on the crystal's structure and ground state.", "The gap in r²SCAN is typically 20 to 30% too narrow, by our tests."], "values": {"surface_energy_J_per_m2": 0.69, "ionisation_energy_eV": 3.12, "electron_affinity_eV": 1.37, "ionisation_energy_hse06_eV": 3.31, "electron_affinity_hse06_eV": 1.24, "gap_at_face_eV": 1.74, "tensile_surface_stress_averaged_over_directions_N_per_m": 1.2, "outer_atoms_move_out_from_slab_middle_A": {"Li": -0.07}}, "structure": {"cell": {"a": 4.373, "c": 8.047}, "sites": [["Li", "2c", "1/3", "2/3", 0.25], ["Sr", "2a", 0, 0, 0], ["P", "2d", "1/3", "2/3", 0.75]], "relaxed_in": "r²SCAN", "starting_structure": "a calculated one from the Materials Project", "slab": {"atoms": 36, "thickness_A": 22.7, "surface_cell": {"a": 4.37, "b": 8.05, "gamma": 90.0}}}, "ground_state": {"method": "r²SCAN", "program": "dft", "energy_above_hull_meV_per_atom": 0, "magnetic_order": "none"}, "notes_on_the_results": {"notes": ["The cut breaks 11.4 Sr–P (3.23 Å) and 5.7 Li–P (2.52 Å) bonds per nm², besides 22.7 Li–Sr (3.23 Å) contacts, for the two new faces together."]}, "run_times": {"this_property": ["The learned potential PET-OMat, first guess at the structure, which DFT may not use (6 atoms): 9 s on 4 vCPUs (AMD EPYC).", "The learned potential PET-OMat, screening and relaxations of candidate slabs, 3 runs (at most 128 atoms): from 25 s (1 face) to 6.3 min (13 faces) on 16 vCPUs, summing to 8.0 min.", "r²SCAN relaxation in a fixed cell, 2 runs (cell with vacuum): 9 s (24 atoms, 8 k-points, 3 steps) and 25 s (60 atoms, 4 k-points, 5 steps) on 16 vCPUs (AMD EPYC).", "r²SCAN single point, 4 runs: from 3 s (6 atoms, 105 k-points) to 48 s (60 atoms, 9 k-points, cell with vacuum) on 4 vCPUs (Intel Xeon 6975P-C), summing to 81 s.", "r²SCAN relaxation in a fixed cell, 6 runs (cell with vacuum): from 11 s (24 atoms, 12 k-points, 6 steps) to 79 s (84 atoms, 4 k-points, 5 steps) on 16 vCPUs (Intel Xeon), summing to 3.4 min.", "r²SCAN single point, 5 runs (cell with vacuum): from 14 s (36 atoms, 15 k-points) to 57 s (84 atoms, 9 k-points) on 16 vCPUs (Intel Xeon), summing to 2.4 min.", "r²SCAN single point, 7 runs: from 15 s (12 atoms, 45 k-points) to 99 s (36 atoms, 15 k-points, cell with vacuum) on 4 vCPUs (Intel Xeon), summing to 4.3 min.", "r²SCAN single point with band energies, 4 runs (cell with vacuum): from 26 s (36 atoms, 15 k-points, bands at 26 k-points) to 3.3 min (84 atoms, 9 k-points, bands at 17 k-points) on 16 vCPUs (Intel Xeon), summing to 6.5 min.", "r²SCAN single point with band energies, 2 runs (6 atoms, bands at 1 k-point): 5 s (75 k-points) and 6 s (81 k-points) on 4 vCPUs (Intel Xeon).", "HSE06 single point with band energies (6 atoms, 81 k-points, bands at 1 k-point): 11 s on 16 vCPUs (Intel Xeon).", "HSE06 single point, 4 runs (cell with vacuum): from 42 s (24 atoms, 6 k-points) to 3.1 min (60 atoms, 4 k-points) on 16 vCPUs (Intel Xeon), summing to 5.8 min.", "Together these used 7.6 vCPU-hours.", "These runs were for 4 cuts of its faces together."]}}